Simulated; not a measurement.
{"formula": "VCoIrZn", "space_group": "F-43m", "property": "relaxed structure and formation energy", "method": {"name": "r²SCAN", "program": "dft", "known_error": "On magnetic metals in our tests, it missed measured formation enthalpies by 0.08 eV per atom and volumes by 2% on average. Its competing phases and elements may have used any of our builds. Put on one zero, their energies agreed within 0.13 meV per atom in nine of ten, but about one magnetic run in fifty ended in another state."}, "notes": ["A learned potential took the relaxation's first steps, and DFT finished it. No distortion of lower symmetry was looked for, except any that an order of spins or orbitals brings, so the crystal may be unstable against one.", "The values with spin–orbit coupling rest on a further run, with no atom moved and the spins started along c. All the others leave it out.", "The hull is built from a list of measured and predicted phases of these elements, in the same method. Most of those were relaxed by a learned potential and then loosely by DFT, which in a few left the potential's cell as it was.", "In our tests the cohesive energies of 22 transition metals missed by 0.4 eV per atom on average, and a compound carries its elements' errors in proportion.", "The states at the Fermi level are averaged over about 0.1 eV.", "Our list of phases has no other structure of this formula, so none was compared.", "r²SCAN puts the magnetic metals Cr, Fe and Co too low in energy beside many of their compounds, so one that has been made can seem unstable, most of all where that element is among its competing phases. In our tests, the formation energies of CoSb, Co₂P, Zr₂Co, HfCo₂, FeGe, FeSi and Cr₃Si lay about 0.1 to 0.2 eV per atom above measured ones, but those of Pt's alloys with Cr or Fe (CrPt₃, FePt, FePt₃ and Fe₃Pt) lay about as far below.", "r²SCAN can give a metal moments that are too large, or that the real one lacks, and can choose the wrong order."], "caution": "Some of these results are doubtful; see the notes after them.", "structure": {"cell": {"a": 5.898}, "sites": [["V", "4a", 0, 0, 0], ["Co", "4c", 0.25, 0.25, 0.25], ["Ir", "4d", 0.75, 0.75, 0.75], ["Zn", "4b", 0.5, 0.5, 0.5]], "relaxed_in": "r²SCAN", "before_relaxation": {"source": "a calculated one from the Alexandria database", "space_group": "F-43m", "cell": {"a": 5.931}, "sites": [["V", "4a", 0, 0, 0], ["Co", "4c", 0.25, 0.25, 0.25], ["Ir", "4d", 0.75, 0.75, 0.75], ["Zn", "4b", 0.5, 0.5, 0.5]]}}, "values": {"formation_energy_eV_per_atom": -0.348, "energy_above_hull_meV_per_atom": 0, "cohesive_energy_eV_per_atom": 4.85, "band_gap_eV": 0.0, "states_at_fermi_level_per_eV_per_atom": 0.4, "unenhanced_sommerfeld_coefficient_mJ_per_K2_per_mol_of_atoms": 0.95, "density_g_per_cm3": 11.9, "volume_Å3_per_atom": 12.82, "magnetic_order": "antiferromagnetic", "kind_of_order_is_decided_in_this_method": true, "net_moment_μB_per_formula_unit": 0.0, "formation_energy_with_spin_orbit_eV_per_atom": -0.343, "band_gap_with_spin_orbit_eV": 0.0, "states_at_fermi_level_with_spin_orbit_per_eV_per_atom": 0.41, "dimensions_of_bonding": 3, "is_polar": false, "nearest_neighbours_Å": {"Co–Zn": 2.55, "V–Co": 2.55, "V–Ir": 2.55}, "neighbours": {"V": "4 Co at 2.55 Å, 4 Ir at 2.55 Å and 6 Zn at 2.95 Å", "Co": "4 Zn at 2.55 Å, 4 V at 2.55 Å and 6 Ir at 2.95 Å", "Ir": "4 V at 2.55 Å, 4 Zn at 2.55 Å and 6 Co at 2.95 Å", "Zn": "4 Co at 2.55 Å, 4 Ir at 2.55 Å and 6 V at 2.95 Å"}, "lowest_mixture_of_other_formulas": [{"formula": "VIr", "space_group": "Cmmm", "share_of_atoms": 0.364, "formation_energy_eV_per_atom": -0.605, "structure_is_from": "the Materials Project"}, {"formula": "Ir2Zn11", "space_group": "I-43m", "share_of_atoms": 0.295, "formation_energy_eV_per_atom": -0.225, "structure_is_from": "the Materials Project"}, {"formula": "Co", "share_of_atoms": 0.25}, {"formula": "V3Ir", "space_group": "Pm-3n", "share_of_atoms": 0.091, "formation_energy_eV_per_atom": -0.563, "structure_is_from": "the Materials Project"}], "energy_above_that_mixture_meV_per_atom": -10}, "notes_on_the_results": {"notes": ["The formation energy is relative to bcc V, ferromagnetic fcc Co (lower in r²SCAN than its usual form), fcc Ir and hcp Zn.", "In its magnetic order, a distortion strains the crystal by up to 0.4%, which is averaged out in the structure that is given."]}, "run_times": {"relaxation_and_ground_state": ["The learned potential PET-OMat, first guess at the structure, which DFT may not use (4 atoms): 10 s on 4 vCPUs (AMD EPYC).", "r²SCAN single point, 9 runs: from 5 s (4 atoms, 9×9×9 k-mesh, light settings) to 44 s (8 atoms, 864 k-points, spin-polarised) on 4 vCPUs (AMD EPYC), summing to 2.9 min.", "r²SCAN relaxation (4 atoms, 9×9×9 k-mesh, spin-polarised, 4 steps): 12 s on 4 vCPUs (AMD EPYC).", "r²SCAN relaxation, 2 runs (spin-polarised): 13 s (4 atoms, 16×16×16 k-mesh, 4 steps) and 19 s (8 atoms, 864 k-points, 5 steps) on 16 vCPUs (AMD EPYC).", "r²SCAN single point with band energies (8 atoms, 864 k-points, bands at 207 k-points, spin-polarised): 21 s on 16 vCPUs (AMD EPYC).", "r²SCAN single point with density of states (8 atoms, 245 k-points, 1,960-point k-mesh for the density of states, spin-polarised): 18 s on 16 vCPUs (AMD EPYC).", "r²SCAN+SOC single point with density of states (8 atoms, 245 k-points, 1,960-point k-mesh for the density of states): 28 s on 16 vCPUs (AMD EPYC).", "Together these used 40 vCPU-minutes."]}}